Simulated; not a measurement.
{"formula": "YFeSi", "space_group": "P-62m", "property": "magnetocrystalline anisotropy and orbital moments", "method": {"name": "r²SCAN with spin–orbit coupling, in the projected form, by second variation, summed by tetrahedra, without the spins' canting", "program": "dft", "known_error": "On 20 ferromagnetic metals in our tests, given their measured structures and orders, it had the measured easy direction for 16 and the anisotropy constant within a factor of two for 10, but another order can reverse its sign. r²SCAN has no unique form for spins that can tilt. On 60 random magnets with small cells, in the DFT code but with smearing, older PAW data and coarser k-meshes, the spin–orbit part in its multicollinear form, which we trust less, differed from the projected form's by a median of 21%, and had the other sign for 6."}, "notes": ["In the calculated order, spins are parallel out to 2.48 Å, and opposed in all of the Fe–Fe pairs at 4.13 Å and in 5/6 at 4.81 Å. The real crystal's pattern can be another.", "The anisotropy is for 0 K, and includes the dipolar energy. We haven't tested the orbital moments against measurements.", "The remaining notes are on the crystal's structure and ground state.", "r²SCAN puts the magnetic metals Cr, Fe and Co too low in energy beside many of their compounds, so one that has been made can seem unstable, most of all where that element is among its competing phases.", "r²SCAN can give a metal moments that are too large, or that the real one lacks, and can choose the wrong order."], "caution": "The crystal's structure or ground state is in some doubt; see the notes after the results.", "structure": {"cell": {"a": 6.789, "c": 4.126}, "sites": [["Y", "3f", 0.4194, 0, 0], ["Fe", "3g", 0.7891, 0, 0.5], ["Si", "1a", 0, 0, 0], ["Si", "2d", "1/3", "2/3", 0.5]], "relaxed_in": "r²SCAN", "starting_structure": "a guess, made by putting other elements into a known structure and scaling its cell"}, "values": {"anisotropy_constant_MJ_per_m3": 0.13, "anisotropy_energy_meV_per_magnetic_atom": 0.044, "easy_axis": "[120]", "hard_axis": "a", "direction_is_clear_of_the_k_point_error": true, "orbital_moments_μB": {"spins along [120]": {"Fe": 0.061}, "spins along c": {"Fe": 0.055}}}, "ground_state": {"method": "r²SCAN", "program": "dft", "energy_above_hull_meV_per_atom": 95, "magnetic_order": "antiferromagnetic"}, "notes_on_the_results": {"notes": ["Spin–orbit coupling is added to the collinear state by second variation. In r²SCAN the spin moments within atomic spheres are Fe ±2.87 and ±2.83 μB.", "The easiest direction is [120]. Spins along c cost 0.044 meV per magnetic atom more, and along a, the hardest, 0.068. The barrier between the first two is K = 0.128 MJ/m³, to within about 0.015 from the k-points and how they are summed. The order has less symmetry than the crystal, and this is for the domain whose spins are reversed by the shortest step along [110] and kept by that along a.", "In meV per magnetic atom, the energy along c less that along [120] is made of −0.019 from spin–orbit coupling in second variation with smearing, +0.010 from removing the smearing and +0.052 from the dipolar fields between the atoms (without a sample's shape). Half the change in each element's spin–orbit energy is Y +0.009, Fe −0.036, Si +0.007. That splits what two elements cause together equally between them, and would add up to the first part if second order were exact. The shares leave out what removing the smearing adds, so they are at best a rough guide to which element causes the anisotropy.", "Orbital moments are means over a site's atoms, projected on orthogonalised (Löwdin) atomic orbitals, in second variation, and positive where parallel to the atom's spin.", "The dipolar part is summed over the spin density of the run without spin–orbit coupling. It leaves out each atom's field on itself, taking an atom to be all the points that lie nearest to it. With touching spheres as the atoms, it would be +0.051 meV per magnetic atom, in place of +0.052.", "In its projected form, r²SCAN sees the spin density only along the direction that is being tested, so a tilt of the spins away from that direction has no exchange field. Symmetry lets the spins cant when they lie along some of these directions. The projected form leaves out the energy of that canting, which can exceed the whole anisotropy, and reverse its sign.", "The finest k-mesh has 1,440 points. The directions' energies are summed on it by tetrahedra, which have no smearing but converge more slowly with the k-mesh. The density, the spin and orbital moments and the elements' shares have a Gaussian smearing of 0.1 eV. The PAW data and the cutoff, of 561 eV, are the defaults of the DFT code.", "The remaining notes are on the crystal's structure and ground state.", "Another structure of this formula, one built by analogy with a form of TbFeSi, in space group P4/nmm, lies 40 meV per atom below the crystal.", "In its magnetic order, a distortion strains the crystal by up to 0.2% and shifts atoms by up to 0.01 Å, which is averaged out in the structure that is given."]}, "run_times": {"this_property": ["r²SCAN single point (18 atoms, 180 k-points, spin-polarised): 84 s on 8 vCPUs (Intel Xeon).", "NumPy and SciPy, dipolar sum over the spin density: 11 s on 8 vCPUs (Intel Xeon).", "r²SCAN single point with force-theorem magnetic anisotropy, continued from the converged state (18 atoms, 180 k-points, 1,440-point k-mesh for the non-self-consistent bands, spin-polarised): 12 min on 8 vCPUs (Intel Xeon).", "Together these used 1.8 vCPU-hours."]}}